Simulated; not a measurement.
{"formula": "Na3IrH6", "space_group": "Pnma", "property": "large polarons", "method": {"name": "r²SCAN, by Fröhlich's model and Feynman's solution of it, from the band masses, the Born charges and the vibrations at Γ", "program": "dft", "known_error": "In our tests on six simple semiconductors and halides, the electrons' coupling lay within 20% of the value that follows from measurements in five (listed by Devreese, arXiv:cond-mat/0004497) and was half of it in CuCl (whose measured phonon we took from memory), and holes, edges of d or f bands and compounds of Pb, Bi or Po weren't tested."}, "notes": ["Spin–orbit coupling is left out. Where an edge is made of the levels of Ir, other than s levels, it can change that carrier's mass severalfold, and the other values change with the mass.", "Masses are in electron masses, at the polar phonons' energy from each band edge, and α is the Fröhlich coupling. The model leaves out short-range forces, which can trap a carrier whatever its α.", "Here k is in the reciprocal vectors of the cell that is given.", "The remaining notes are on the crystal's structure and ground state.", "The gap in r²SCAN is typically 20 to 30% too narrow, by our tests.", "With spin–orbit coupling a gap in r²SCAN is usually too narrow, so it needn't be nearer the real one than the gap without."], "values": {"electron_frohlich_coupling": 3.14, "electron_polaron_binding_meV": 131, "electron_polaron_mass_m_e": 1.3, "hole_frohlich_coupling": null, "hole_polaron_binding_meV": null, "hole_polaron_mass_m_e": null, "mean_longitudinal_polar_phonon_meV": 40}, "structure": {"cell": {"a": 9.28, "b": 5.207, "c": 9.539}, "sites": [["Na", "4c", 0.0447, 0.25, 0.1279], ["Na", "4c", 0.2209, 0.25, 0.7489], ["Na", "4c", 0.3965, 0.25, 0.033], ["Ir", "4c", 0.2212, 0.25, 0.4004], ["H", "4c", 0.1245, 0.25, 0.5463], ["H", "4c", 0.3131, 0.25, 0.2504], ["H", "8d", 0.1084, 0.0293, 0.3373], ["H", "8d", 0.1693, 0.5219, 0.965]], "relaxed_in": "r²SCAN", "starting_structure": "a calculated one from the Materials Project"}, "ground_state": {"method": "r²SCAN", "program": "dft", "energy_above_hull_meV_per_atom": 0, "magnetic_order": "none"}, "notes_on_the_results": {"notes": ["ε∞ is 3.14 and ε₀ is 7.62, and 1/ε∞ − 1/ε₀, as a mean over directions, is 0.187. The longitudinal polar modes that screen most lie between 21 and 222 meV. One mean stands for them only roughly.", "Electrons, at a point near k = (0.04, 0.44, 0.04): the conductivity mass is 0.65, and α uses ⟨√m⟩² = 0.68. Summed over the polar modes, α is 3.14, and with a mean phonon of 40 meV the length √(ħ/2mω) is 11.9 Å. The polaron is bound by 131 meV, and its mass is 1.3.", "Holes, at a point near k = (0, 0.4, 0): their bands are flat in some direction, so they have no mass, and the model doesn't apply."]}, "run_times": {"this_property": ["r²SCAN DFPT Γ-point phonons, permittivity and Born charges with their ground state (40 atoms, 24 k-points, 96-point k-mesh for the field's response in a reduced basis): 14 min on 16 vCPUs (Intel Xeon).", "r²SCAN single point with band energies, 2 runs (40 atoms, 24 k-points): 32 s (bands at 98 k-points) and 50 s (bands at 393 k-points) on 16 vCPUs (Intel Xeon).", "r²SCAN single point with band energies, 4 runs (40 atoms, 24 k-points): from 10 s to 27 s (both of those: bands at 4 k-points) on 4 vCPUs (Intel Xeon), summing to 78 s.", "Together these used 4.3 vCPU-hours."]}}